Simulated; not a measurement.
{"formula": "CuMo6Te6", "space_group": "C2/m", "property": "electric field gradients and quadrupole couplings", "method": {"name": "r²SCAN+rVV10", "program": "dft", "known_error": "In our tests on 74 crystals, 83 quadrupole couplings of various elements lay typically 10% from the measured ones, and within 25% four times in five, though small ones can be far off."}, "notes": ["The gradients are for atoms at rest. Vzz is the tensor's principal value of largest size. A coupling is the size of eQVzz/h, for the isotope's tabulated quadrupole moment Q (Stone, IAEA, INDC(NDS)-0833, 2021). A site's number counts its element's sites in the structure's order.", "Spin–orbit coupling is left out, which can move the gradients at and beside Te. In our tests it moved some heavy elements' by next to nothing, and Bi's in Bi₂Se₃ by over half."], "caution": "The crystal's structure or ground state is in some doubt; see the notes after the results.", "structure": {"cell": {"a": 17.52, "b": 4.563, "c": 9.338, "beta": 121.46}, "sites": [["Cu", "2a", 0, 0, 0], ["Mo", "4i", 0.149, 0, 0.9239], ["Mo", "4i", 0.2892, 0, 0.8879], ["Mo", "4i", 0.3121, 0, 0.1904], ["Te", "4i", 0.1189, 0, 0.5974], ["Te", "4i", 0.1685, 0, 0.2475], ["Te", "4i", 0.4667, 0, 0.1726]], "relaxed_in": "r²SCAN+rVV10", "starting_structure": "a guess, made by putting other elements into another crystal's structure, and relaxing or resizing it with learned potentials"}, "values": {"sites": {"Cu": {"Vzz_1e21_V_per_m2": -3.13, "asymmetry": 0.22, "Vzz_axis": "at 13° to its shortest bond (to Te)", "isotope": "63Cu", "quadrupole_coupling_size_MHz": 16.6, "highest_NQR_line_MHz": 8.39}, "Mo1": {"Vzz_1e21_V_per_m2": -5.74, "asymmetry": 0.24, "isotope": "95Mo", "quadrupole_coupling_size_MHz": 3.05, "highest_NQR_line_MHz": 0.906}, "Mo2": {"Vzz_1e21_V_per_m2": -6.51, "asymmetry": 0.6, "isotope": "95Mo", "quadrupole_coupling_size_MHz": 3.46, "highest_NQR_line_MHz": 0.98}, "Mo3": {"Vzz_1e21_V_per_m2": -6.61, "asymmetry": 0.13, "isotope": "95Mo", "quadrupole_coupling_size_MHz": 3.51, "highest_NQR_line_MHz": 1.05}, "Te1": {"Vzz_1e21_V_per_m2": 7.83, "asymmetry": 0.77}, "Te2": {"Vzz_1e21_V_per_m2": -10.4, "asymmetry": 0.76}, "Te3": {"Vzz_1e21_V_per_m2": -11.0, "asymmetry": 0.01}}}, "ground_state": {"method": "r²SCAN+rVV10", "program": "dft", "energy_above_hull_meV_per_atom": 17, "magnetic_order": "none"}, "notes_on_the_results": {"notes": ["By Löwdin's projections, Cu's d orbitals hold 9.81 electrons, and dxy + dx²−y² − (dxz + dyz)/2 − dz² is +0.06, with z along the axis of Vzz. These counts move charge from anions to cations, so they compare only between sites with like neighbours, and to about 0.03 electron. A positive imbalance makes Vzz more positive, but uneven p orbitals, which aren't counted, often outweigh it.", "At Mo1, Mo2, Mo3, Te1, Te2 and Te3, a coarser mesh of k-points may change the gradient by up to a quarter, or by 0.04 × 10²¹ V/m² where it is small.", "The remaining notes are on the crystal's structure and ground state.", "The crystal lies 17 meV per atom above another structure of this formula, one built by analogy with a form of AgMo₆Te₆, in space group C2."]}, "run_times": {"this_property": ["r²SCAN+rVV10 single point with electric field gradients, 2 runs (13 atoms): 15 s (288 k-points) and 31 s (675 k-points) on 16 vCPUs (AMD EPYC).", "r²SCAN+rVV10 single point (13 atoms, 288 k-points): 55 s on 16 vCPUs (Intel Xeon).", "Together these used 27 vCPU-minutes."]}}